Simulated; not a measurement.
{"formula": "Fe4AuAl5", "space_group": "P4/mmm", "property": "Mössbauer parameters", "of": {"nucleus": "197Au"}, "method": {"name": "r²SCAN", "program": "dft", "known_error": "Those of linear gold(I) were 11 to 38% too small, and those of square-planar gold(III) up to 1.9 mm/s off, most of all where the measured one is near zero. These runs use the DFT code's usual PAW data, as the ground state did."}, "notes": ["The hyperfine field rests on the calculated magnetic order, leaves out its orbital and dipolar parts, which can be as large, and isn't given as a value. It has hardly been tested at this nucleus, and may be several times off.", "Spin–orbit coupling is left out, which can move the gradients at and beside Au. In our tests it moved some heavy elements' by next to nothing, and Bi's in Bi₂Se₃ by over half.", "The gradients are those of the magnetic state, whose order, uneven filling of the orbitals or slight distortion can give a site a gradient or an asymmetry that the structure's symmetry forbids.", "The line was fitted to shifts from −1.47 to +2.45 mm/s, so one outside that range may be further off.", "The remaining notes are on the crystal's structure and ground state.", "r²SCAN puts the magnetic metals Cr, Fe and Co too low in energy beside many of their compounds, so one that has been made can seem unstable, most of all where that element is among its competing phases.", "r²SCAN can give a metal moments that are too large, or that the real one lacks, and can choose the wrong order."], "values": {"sites": {"Au": {"isomer_shift_mm_per_s": null, "quadrupole_splitting_mm_per_s": -0.93, "Vzz_1e21_V_per_m2": -8.8, "asymmetry": 0, "Vzz_axis": "along c (towards a neighbouring Fe)", "contact_hyperfine_field_T": null}}}, "structure": {"cell": {"a": 3, "c": 14.44}, "sites": [["Fe", "2g", 0, 0, 0.2119], ["Fe", "2g", 0, 0, 0.4095], ["Au", "1a", 0, 0, 0], ["Al", "1d", 0.5, 0.5, 0.5], ["Al", "2h", 0.5, 0.5, 0.1211], ["Al", "2h", 0.5, 0.5, 0.3075]], "relaxed_in": "r²SCAN", "starting_structure": "a calculated one from the Alexandria database"}, "ground_state": {"method": "r²SCAN", "program": "dft", "energy_above_hull_meV_per_atom": 87, "magnetic_order": "antiferromagnetic"}, "notes_on_the_results": {"notes": ["The parameters are for atoms at rest. Velocities are for the γ ray of 77.3 keV. The splitting has the sign of eQVzz, for the ground level's tabulated quadrupole moment Q of +547 mb (Stone, IAEA, INDC(NDS)-0833, 2021).", "At Au the isomer shift comes out as +3.21 mm/s.", "At Au, a coarser mesh of k-points changes the quadrupole splitting by 0.06 mm/s.", "At Au the calculation gives a contact hyperfine field of size 48.9 T.", "By Löwdin's projections in the DFT code, Au's d orbitals hold 9.59 electrons, and dxy + dx²−y² − (dxz + dyz)/2 − dz² is +0.03, with z along the axis of Vzz. These counts move charge from anions to cations, so they compare only between sites with like neighbours, and to about 0.03 electron. A positive imbalance makes Vzz more positive, but uneven p orbitals, which aren't counted, often outweigh it.", "The isomer shift is against a source in Pt, from the density at the nucleus by a straight line that is fitted to the measured shifts of 12 sites. It misses those by nearly a fifth of their range, so the shift isn't given as a value."]}, "run_times": {"this_property": ["r²SCAN single point with electric field gradients (20 atoms, 726 k-points, spin-polarised): 72 s on 16 vCPUs (Intel Xeon).", "r²SCAN single point with electric field gradients on a coarser k-mesh as a check (20 atoms, 392 k-points, spin-polarised): 4.2 min on 4 vCPUs (Intel Xeon).", "r²SCAN single point (20 atoms, 392 k-points, spin-polarised): 37 s on 16 vCPUs (AMD EPYC).", "Together these used 46 vCPU-minutes."]}}